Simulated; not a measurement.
{"formula": "MgRhPd6", "space_group": "P4/mmm", "property": "optical response and colour of a metal", "method": {"name": "r²SCAN", "program": "dft", "known_error": "In our tests on 21 metals, its reflectance near 633 nm missed the measured one by 4 percentage points in the median, but by 19 to 28 in copper, TiN and AuAl₂, and in an earlier test by 38 in VN."}, "notes": ["The spectrum is that of independent particles, without local fields or spin–orbit coupling. The free electrons' damping isn't calculated, but taken as 0.1 eV. The transitions between bands are smeared by 0.1 eV, and their lifetimes, which would smooth peaks and dips, are left out.", "A reflectance is a flat surface's at normal incidence, and the colour is that of its mirror reflection in daylight. They and ε are means over polarisations. The film is free-standing and has that mean ε, and the sunlight is AM1.5G. The sphere is far smaller than the wavelength, and a value for a range is a mean over photon energy.", "These are the figures of the magnetic order that is given, and can change much with that order. The plasma energy and colour can be far off if the moments are false.", "The lowest plasmon is taken as the first energy at which ε₁ rises through zero with an ε₂ under 2, or under 5 if that zero is sharp.", "The remaining notes are on the crystal's structure and ground state.", "r²SCAN can give a metal moments that are too large, or that the real one lacks, and can choose the wrong order."], "caution": "The crystal's structure or ground state is in some doubt; see the notes after the results.", "structure": {"cell": {"a": 3.899, "c": 7.866}, "sites": [["Mg", "1a", 0, 0, 0], ["Rh", "1b", 0, 0, 0.5], ["Pd", "1c", 0.5, 0.5, 0], ["Pd", "1d", 0.5, 0.5, 0.5], ["Pd", "4i", 0, 0.5, 0.2532]], "relaxed_in": "r²SCAN", "starting_structure": "a calculated one from the Alexandria database"}, "values": {"unscreened_plasma_energy_of_free_electrons_eV": 4.68, "least_unscreened_plasma_energy_over_polarisations_eV": 3.84, "polarisation_of_plasmon_and_onset": "across c", "lowest_plasmon_eV": null, "interband_onset_eV": null, "reflectance_percent": {"450 nm": 64, "550 nm": 67, "633 nm": 70, "650 nm": 70}, "permittivity_at_633_nm": {"ε1": -14, "ε2": 23}, "interband_ε2": {"0.5 eV": 82, "0.75 eV": 66, "1 eV": 59, "1.25 eV": 45, "1.5 eV": 32, "2 eV": 22, "3 eV": 11, "5 eV": 5.3}, "plasmonic_quality_−ε1/ε2_at_633_nm": 0.62, "colour_CIELAB": {"L*": 86, "a*": 1, "b*": 3, "C*": 3}, "sunlight_absorbed_by_an_opaque_piece_percent": 29, "daylight_through_a_10_nm_film_percent": 21, "width_of_hyperbolic_range_eV": 0.0, "absorption_of_a_small_sphere_in_water_um2_per_um3": {"400 to 700 nm": 15, "700 to 1350 nm": 3.2}, "mean_interband_ε2_from_800_to_2500_nm": 56}, "ground_state": {"method": "r²SCAN", "program": "dft", "energy_above_hull_meV_per_atom": 53, "magnetic_order": "ferromagnetic"}, "notes_on_the_results": {"notes": ["The free electrons' plasma energy is 4.68 eV (5.1 across c and 3.8 along c). The plasmon is given for light polarised across c, where the crystal conducts best. That polarisation's ε₁ first rises through zero at 7.46 eV, but with an ε₂ of 2.0 that is too damped to count as a plasmon. With such a loss a zero counts only if its width is under a fifth of its energy, and this one's width is 4.07 eV. That polarisation has no plasmon up to 24 eV. By axis, the lowest plasmons are: none under 8 eV (a zero at 7.46 eV is too damped) across c and 7.55 eV (a zero at 0.66 eV is too damped) along c.", "For light polarised across c, the ε₂ of the transitions between bands is already over 1 at 0.3 eV, the lowest energy that is looked at, so no onset is given.", "The absorption of a small sphere of it in water has no strong, clear peak between 0.5 and 5 eV, but rises to 100 μm² per μm³ by 5 eV. The sphere's plasmon needs ε₁ near −3.5 and a small ε₂.", "From 0.67 eV to 1.01 eV, ε₁ is negative for one polarisation and positive for another, and that is the widest of several such stretches. But to count as hyperbolic it has to be larger in size than ε₂ in both, and no such range is 0.05 eV wide. Within that stretch it comes nearest at 0.76 eV, where ε is −37 + 71i across c and 2.8 + 69i along c.", "The remaining notes are on the crystal's structure and ground state.", "The ground state leaves out spin–orbit coupling, which is strong on Rh, and can change or remove the moments, and with them the order and any gap."]}, "run_times": {"this_property": ["r²SCAN single point with independent-particle optics (8 atoms, 784 k-points, 196-point k-mesh for the optics, 143 bands, k·p interpolation between the k-points, spin-polarised): 2.4 min on 4 vCPUs (AMD EPYC)."]}}